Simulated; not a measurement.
{"formula": "CsGeBr3", "space_group": "R3m", "property": "surface energy and band edges", "of": {"face": "(2 1 -3 1)", "terminations": ["Br, with Cs (out of CsBr) at 1.14 Å and GeBr at 2.36 Å beneath it as cut", "Br (out of CsBr), with GeBr at 1.23 Å beneath it as cut"]}, "method": {"name": "r²SCAN+rVV10 on a slab", "program": "dft"}, "notes": ["The cut isn't flat, but goes round some atoms.", "The slab's two sides differ, so its energy and stress are their means, and any pair of numbers is in the order of the terminations.", "The slab is bare and stoichiometric. A learned potential (PET-OMat) chose its cut.", "The remaining notes are on the crystal's structure and ground state.", "The gap of a halide in r²SCAN+rVV10 is typically 25 to 35% too narrow, by our tests."], "caution": "Some of these results are doubtful; see the notes after them.", "values": {"mean_surface_energy_J_per_m2": null, "ionisation_energy_eV": null, "electron_affinity_eV": null}, "structure": {"cell": {"a": 7.827, "c": 9.849}, "sites": [["Cs", "3a", 0, 0, 0], ["Ge", "3a", 0, 0, 0.4767], ["Br", "9b", 0.1606, 0.8394, 0.3423]], "relaxed_in": "r²SCAN+rVV10", "starting_structure": "a calculated one from the Materials Project", "slab": {"atoms": 45, "thickness_A": 22.3, "surface_cell": {"a": 5.59, "b": 12.58, "gamma": 88.6}}}, "ground_state": {"method": "r²SCAN+rVV10", "program": "dft", "energy_above_hull_meV_per_atom": 0, "magnetic_order": "none"}, "notes_on_the_results": {"notes": ["As cut, the slab seems to have an electric field inside, from a polar cut or from charge that passes between its sides, and it wasn't relaxed. Another termination of this face needn't have one. Such a field tilts a slab's levels, and makes its energy depend on its thickness. So its figures are unreliable, and none is given as a value.", "The cut breaks 14.2 Cs–Br (3.92 to 3.96 Å) bonds per nm², besides 4.3 Ge–Br (3.05 Å) contacts, for the two new faces together."], "on_the_method": {"known_error": "None applies, since it gives no value."}}, "run_times": {"this_property": ["The learned potential PET-OMat, first guess at the structure, which DFT may not use (5 atoms): 13 s on 4 vCPUs (AMD EPYC).", "The learned potential PET-OMat, screening and relaxations of candidate slabs, 5 runs (at most 128 atoms): from 53 s (1 face) to 2.7 min (12 faces) on 16 vCPUs (AMD EPYC), summing to 6.5 min.", "r²SCAN+rVV10 relaxation in a fixed cell, 2 runs (9 k-points, cell with vacuum): 30 s (20 atoms, 6 steps) and 47 s (30 atoms, 4 steps) on 16 vCPUs.", "r²SCAN+rVV10 single point, 10 runs (cell with vacuum): from 15 s (20 atoms, 16 k-points) to 63 s (20 atoms, 100 k-points) on 16 vCPUs (Intel Xeon), summing to 5.5 min.", "r²SCAN+rVV10 single point, 7 runs: from 5 s (5 atoms, 80 k-points) to 77 s (5 atoms, 1,200 k-points) on 4 vCPUs (Intel Xeon), summing to 2.5 min.", "r²SCAN+rVV10 single point with band energies (30 atoms, 12 k-points, bands at 29 k-points, cell with vacuum): 60 s on 16 vCPUs (AMD EPYC).", "r²SCAN+rVV10 single point with band energies, 2 runs (5 atoms, bands at 1 k-point): 7 s (108 k-points) and 7 s (54 k-points) on 4 vCPUs (Intel Xeon).", "HSE06 single point with band energies (5 atoms, 108 k-points, bands at 1 k-point): 16 s on 16 vCPUs (AMD EPYC).", "HSE06 single point (20 atoms, 6 k-points, cell with vacuum): 44 s on 16 vCPUs (Intel Xeon).", "Together these used 4.3 vCPU-hours.", "These runs were for 8 cuts of its faces together."]}}